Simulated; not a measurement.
{"formula": "RbSr2USe5", "space_group": "Immm", "property": "magnetic ground state among collinear orders", "method": {"name": "r²SCAN+rVV10", "program": "dft", "known_error": "On compounds of Ce, Yb and the actinides in our tests, it told rightly whether a magnet has a net moment or is an antiferromagnet in 29 of 41, and gave moments to 30 of 43 that have no magnetic order. Its competing phases and elements may have used any of our builds. Put on one zero, their energies agreed within 0.13 meV per atom in nine of ten, but about one magnetic run in fifty ended in another state."}, "notes": ["The moments are spins alone, and a site's is that within a sphere whose radius is about 0.4 of its atom's shortest bond.", "A label such as Se2 counts that element's sites, in the structure's order.", "The values with spin–orbit coupling rest on a further run, with no atom moved and the spins started along c. All the others leave it out. A small change in an actinide's spin doesn't show that the coupling matters little.", "A partly filled 5f shell has several states in r²SCAN, and a calculation can end in one that is up to 0.1 eV per atom above the lowest, with another gap and another ranking of the magnetic orders.", "The moments on uranium are the spins alone, without the orbital moment, which opposes the spin and is usually as large or larger. The real moments on uranium, and their order, may be quite different, or they may vanish.", "r²SCAN puts the filled 5f levels of uranium too high and the empty ones too low, so the real gap may be much wider than r²SCAN's.", "With spin–orbit coupling a gap in r²SCAN+rVV10 is usually too narrow, so it needn't be nearer the real one than the gap without."], "caution": "Some of these results are doubtful; see the notes after them.", "values": {"magnetic_order": "antiferromagnetic", "kind_of_order_is_decided_in_this_method": false, "net_moment_μB_per_formula_unit": 0.0, "site_moments_μB": {"U": [1.26, -1.26], "Se2": [0.05, -0.05]}, "with_spin_orbit": {"sizes_of_spin_moments_μB": {"U": 1.15}}, "without_it_on_the_same_k_points": {"sizes_of_spin_moments_μB": {"U": 1.26}}, "list_of_orders": [{"order": "the ground state's order (spins opposed in all of the U–U pairs at 5.30 Å, all at 7.67 Å and half at 8.73 Å)", "energy_meV_per_magnetic_atom": -325}, {"order": "spins opposed in all of the U–U pairs at 5.30 Å, none at 7.67 Å and half at 8.73 Å", "energy_meV_per_magnetic_atom": -323}, {"order": "spins opposed in none of the U–U pairs at 5.30 Å, all at 7.67 Å and half at 8.73 Å", "energy_meV_per_magnetic_atom": -315}, {"order": "spins opposed in none of the U–U pairs at 5.30 Å, none at 7.67 Å and all at 8.73 Å", "energy_meV_per_magnetic_atom": -314}, {"order": "parallel spins", "energy_meV_per_magnetic_atom": 0}]}, "structure": {"cell": {"a": 5.301, "b": 7.673, "c": 14.76}, "sites": [["Rb", "2a", 0, 0, 0], ["Sr", "4j", 0.5, 0, 0.2911], ["U", "2c", 0.5, 0.5, 0], ["Se", "2d", 0.5, 0, 0.5], ["Se", "8l", 0, 0.2391, 0.3631]], "relaxed_in": "r²SCAN+rVV10", "starting_structure": "a calculated one from the Alexandria database"}, "ground_state": {"method": "r²SCAN+rVV10", "program": "dft", "energy_above_hull_meV_per_atom": 87}, "notes_on_the_results": {"notes": ["By their coarse meshes of k-points, the list's energies can be several meV off.", "The magnetic order is undecided, since the states that were compared may fill their orbitals differently. The values are for the one that ends lowest. Spins are opposed in all of the U–U pairs at 5.30 Å and in all at 7.67 Å. The spins form alternating (110) layers, 4.4 Å apart. The pairs that Se bridges at over 140° are U–Se–U at 5.30 Å (180°), all opposed.", "This is the lowest state found from six collinear starts. The list's distances and energies, per U, are from rougher runs with fewer k-points, on the structure relaxed from parallel spins. With the two compared states relaxed and with the full k-points, this state lies 11.9 meV per U below parallel spins. The list leaves out the state without moments, which lies at +404. In the list, the state at 0 is a metal.", "Started afresh as the opposed orders were, parallel spins lie at −313 meV per U too, with another filling of the orbitals. So the differences from parallel spins in the list aren't couplings of the spins, and the order is in doubt."]}}